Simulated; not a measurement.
{"subject": "Diffusion of Br along the (10-12)[1-210] symmetric tilt boundary of Ru (hcp)", "series": ["Solutes and the host's own atoms diffusing along the (10-12)[1-210] symmetric tilt boundary of Ru (hcp), in which the moving element changes", "Diffusion of Br along grain boundaries of Ru (hcp), in which the boundary changes", "Diffusion of Br along the (10-12)[1-210] symmetric tilt boundary of metals, in which the host changes"], "method": "Plane-wave PAW r²SCAN, at a cutoff of 450 eV, with no spin–orbit coupling, zero-point energy, tunnelling or entropy. The periodic cell has 128 sites and one defect, 8.3 Å from its images. Its size is fixed, as are the atoms at its second boundary, 12.7 Å away. The perfect crystal's cell has 96 sites, and meshes that are about as dense. A learned potential proposed the defect's forms and the hops between them, some of several atoms at once, within about 4.5 Å of the boundary. An optimiser of ours then relaxed on r²SCAN's forces the forms that might be lowest, and the forms and saddles of the lowest routes, aiming at 0.03 eV/Å, on 6 k-points and with a Gaussian smearing of 0.25 eV. Those runs had no spin. It passed by those of the host's hops that the potential, corrected by the case's DFT results, put about 0.3 eV or more under their route's top. Hops in which atoms pass from site to site in a ring round the cell were left out. Each relaxed hop was traced from end to end, in steps that move no atom by more than about 1 Å, so a short one may have no points but its ends and its top. No frequencies were calculated. Each energy is a single point on 36 k-points, with a search for lower electronic states, extrapolated from a smearing of 0.15 eV. There the program solves a few k-points and interpolates to the rest, and the search's trials take a coarser mesh. The other methods are such single points on r²SCAN's deciding structures, on 36 k-points, scaled to their own volume of Ru: PBEsol (360 eV, lengths × 0.9954) and RPBE (360 eV, lengths × 1.0116). Lengths, charges and moments are r²SCAN's. A route is a chain of hops that carries Br on without end, at least partly along the named direction, and its migration barrier is its highest point over that defect's lowest form. A guest and its vacancy or extra atom travel together, within about half the cell's width, so routes on which they part are left out. Each activation energy counts from the lowest state in its own cell, so where the boundary binds the mover it can have a higher one than the crystal and still carry more. An activation energy adds the cost of forming that defect from the lowest state of Br in the same cell, with the host's atoms taken from or given to the perfect crystal.", "known_errors": "In random cases without a gap, a second search, twice as hard and on another potential, changed the easiest direction's value by 0.03 eV on average (2% of the mean value), and by over 0.1 eV in 4 of 32, and the other direction's by 0.02 eV on average (1% of the mean value), and by over 0.1 eV in 3 of 32. In tests, mostly of metals' grain boundaries, a new search in a cell of about twice the area changed the easiest direction's value by 0.15 eV on average (8% of the mean value), and by over 0.1 eV in 7 of 12, and the other direction's by 0.13 eV on average (6% of the mean value), and by over 0.1 eV in 3 of 11. One ordered boundary or interface at 0 K isn't a real one, which is more disordered and has many routes.", "lab_check": "This sort missed its lab check, of activation energies in metals. Differences between guests in one metal were off by 0.41 eV, or 148% of their measured size. Differences between metals' self-diffusion were off by 0.50 eV, or 54% of their measured size. Most guests' measurements are of the triple product, which includes segregation, and were compared with the route's top over the guest in the perfect crystal. The median of three of our higher-energy boundaries stood for a polycrystal. Each was taken in its easiest direction, though a real polycrystal needs the harder ones too.", "clean_boundary": {"method": "r²SCAN", "crystal": "hcp", "disorientation_deg": 84.59, "energy_J_m2": 0.97, "excess_volume_A": 0.09, "work_of_separation_J_m2": 5.69, "roomiest_hole_radius_A": 1.89, "roomiest_hole_radius_in_the_bulk_A": 1.89, "repeat_in_coincidence_cells": 1, "found_by": "A search of 2,447 trials on interatomic potentials, ranked by the learned PET-MAD, varied the grains' slide, the boundary's number of atoms and its repeat, at the crystal's composition. r²SCAN relaxed the lowest candidates, and this is the lowest of those that ended soundly, or the simplest that ties with it."}, "doubts": ["Some of these results are doubtful; see the notes after them."], "in_the_perfect_crystal": [{"defect": "Br on a site", "searched": {"PET-MAD": {"starts": 5, "forms": 1}, "r²SCAN": {"forms": 1}}, "forms": [{"form": "A", "Br": {"neighbours_A": {"Ru": [2.56, 2.57, 2.58, 2.76, 2.77, 2.78, 2.79, 2.79, 2.8, 2.84, 2.85, 2.86]}, "next_atom_beyond_those_A": 3.67, "Voronoi_volume_A3": 14.5, "from_the_nearest_Ru_site_A": 0.18, "Bader_charge_e": -0.29}, "over_the_lowest_form_eV": {"r²SCAN": 0.0}}], "lowest_form_over_the_lowest_state_of_Br_here_eV": {"r²SCAN": 0.0, "PBEsol": 0.0, "RPBE": 0.0}}, {"defect": "Br in place of Ru, with one Ru vacancy", "searched": {"PET-MAD": {"starts": 40, "forms": 9, "paths": 40}, "r²SCAN": {"forms": 3, "paths": 2}}, "forms": [{"form": "A", "Br": {"neighbours_A": {"Ru": [2.44, 2.44, 2.47, 2.48]}, "next_atom_beyond_those_A": 2.9, "Voronoi_volume_A3": 17.3, "from_the_nearest_Ru_site_A": 0.87, "Bader_charge_e": -0.3}, "emptiest_Ru_site_before_it_was_emptied": {"neighbours_A": {"Ru": [2.64, 2.64, 2.64, 2.64, 2.64, 2.64, 2.7, 2.7, 2.7, 2.7, 2.7, 2.7]}, "next_atom_beyond_those_A": 3.78, "Voronoi_volume_A3": 13.5}, "nearest_atom_to_that_site_now_A": 1.77, "Br_to_that_A": 1.77, "over_the_lowest_form_eV": {"r²SCAN": 0.0}}, {"form": "B", "Br": {"neighbours_A": {"Ru": [2.42, 2.43, 2.43, 2.56, 2.81, 2.81]}, "next_atom_beyond_those_A": 3.17, "Voronoi_volume_A3": 17.1, "from_the_nearest_Ru_site_A": 0.92, "Bader_charge_e": -0.31}, "emptiest_Ru_site_before_it_was_emptied": {"neighbours_A": {"Ru": [2.64, 2.64, 2.64, 2.64, 2.64, 2.64, 2.7, 2.7, 2.7, 2.7, 2.7, 2.7]}, "next_atom_beyond_those_A": 3.78, "Voronoi_volume_A3": 13.5}, "nearest_atom_to_that_site_now_A": 1.79, "Br_to_that_A": 1.79, "over_the_lowest_form_eV": {"r²SCAN": 0.16}}], "lowest_form_over_the_lowest_state_of_Br_here_eV": {"r²SCAN": 1.39, "PBEsol": 1.78, "RPBE": 1.4}, "main_hops": [{"hop": 1, "between_forms": ["B", "B"], "atoms_that_move_A": [["Ru", 2.89], ["Br", 1.03]], "Br_at_the_top": {"neighbours_A": {"Ru": [2.59, 2.65, 2.65, 2.65, 2.65, 2.69, 2.7, 2.78, 2.79, 2.88, 2.88]}, "next_atom_beyond_those_A": 3.67, "Voronoi_volume_A3": 14.9, "Bader_charge_e": -0.34}, "top_over_its_two_ends_eV": {"r²SCAN": [2.58, 2.58]}, "top_over_the_lowest_form_eV": {"r²SCAN": 2.74}}], "lowest_route_in_any_direction": {"hops_in_a_repeat": 5, "repeat_A": 2.7, "highest_hop": 1, "migration_barrier_eV": {"r²SCAN": 2.74, "PBEsol": 2.72, "RPBE": 2.51}}}, {"defect": "Br as an interstitial, or on a site beside an interstitial Ru atom", "not_calculated": "The learned potential put this defect's forms, and any routes that it found, over 1 eV above another's."}], "at_the_boundary": [{"defect": "Br on a site", "searched": {"PET-MAD": {"starts": 22, "forms": 6}, "r²SCAN": {"forms": 3}}, "forms": [{"form": "A", "Br": {"height_A": 0.0, "neighbours_A": {"Ru": [2.5, 2.5, 2.5, 2.5, 2.54, 2.78, 2.78, 2.78, 2.78, 2.84, 2.84]}, "next_atom_beyond_those_A": 3.57, "Voronoi_volume_A3": 13.6, "from_the_nearest_Ru_site_A": 0.13, "Bader_charge_e": -0.33}, "over_the_lowest_form_eV": {"r²SCAN": 0.0}}], "lowest_form_over_the_lowest_state_of_Br_here_eV": {"r²SCAN": 0.0, "PBEsol": 0.0, "RPBE": 0.0}}, {"defect": "Br in place of Ru, with one Ru vacancy", "searched": {"PET-MAD": {"starts": 122, "forms": 91, "paths": 360}, "r²SCAN": {"forms": 10, "paths": 10, "further_tops_looked_at": 2}}, "forms": [{"form": "A", "Br": {"height_A": 0.0, "neighbours_A": {"Ru": [2.54, 2.54, 2.54, 2.55, 2.84, 2.85]}, "next_atom_beyond_those_A": 3.19, "Voronoi_volume_A3": 17.6, "from_the_nearest_Ru_site_A": 0.84, "Bader_charge_e": -0.32}, "emptiest_Ru_site_before_it_was_emptied": {"height_A": 0.0, "neighbours_A": {"Ru": [2.53, 2.53, 2.53, 2.53, 2.59, 2.64, 2.64, 2.64, 2.64, 2.7, 2.7]}, "next_atom_beyond_those_A": 3.55, "Voronoi_volume_A3": 12.9}, "nearest_atom_to_that_site_now_A": 1.75, "Br_to_that_A": 1.75, "over_the_lowest_form_eV": {"r²SCAN": 0.0}}, {"form": "B", "Br": {"height_A": 0.0, "neighbours_A": {"Ru": [2.43, 2.43, 2.54, 2.54, 2.67, 2.67, 2.74, 2.79, 2.79, 3.11]}, "next_atom_beyond_those_A": 3.5, "Voronoi_volume_A3": 14.5, "from_the_nearest_Ru_site_A": 0.28, "Bader_charge_e": -0.36}, "emptiest_Ru_site_before_it_was_emptied": {"height_A": 0.0, "neighbours_A": {"Ru": [2.53, 2.53, 2.53, 2.53, 2.59, 2.64, 2.64, 2.64, 2.64, 2.7, 2.7]}, "next_atom_beyond_those_A": 3.55, "Voronoi_volume_A3": 12.9}, "nearest_atom_to_that_site_now_A": 2.41, "Br_to_that_A": 2.43, "over_the_lowest_form_eV": {"r²SCAN": 0.29}}, {"form": "C", "Br": {"height_A": 1.28, "neighbours_A": {"Ru": [2.38, 2.44, 2.51, 2.75, 2.78, 2.92, 2.99]}, "next_atom_beyond_those_A": 3.2, "Voronoi_volume_A3": 17.1, "from_the_nearest_Ru_site_A": 0.84, "Bader_charge_e": -0.32}, "emptiest_Ru_site_before_it_was_emptied": {"height_A": 0.0, "neighbours_A": {"Ru": [2.53, 2.53, 2.53, 2.53, 2.59, 2.64, 2.64, 2.64, 2.64, 2.7, 2.7]}, "next_atom_beyond_those_A": 3.55, "Voronoi_volume_A3": 12.9}, "nearest_atom_to_that_site_now_A": 1.75, "Br_to_that_A": 1.75, "over_the_lowest_form_eV": {"r²SCAN": 0.39}}, {"form": "D", "Br": {"height_A": 3.14, "neighbours_A": {"Ru": [2.4, 2.45, 2.49, 2.62, 2.64, 2.69, 2.72, 2.76, 2.88, 3.11]}, "next_atom_beyond_those_A": 3.45, "Voronoi_volume_A3": 14.5, "from_the_nearest_Ru_site_A": 0.41, "Bader_charge_e": -0.35}, "emptiest_Ru_site_before_it_was_emptied": {"height_A": 2.92, "neighbours_A": {"Ru": [2.6, 2.6, 2.63, 2.63, 2.63, 2.65, 2.65, 2.7, 2.7, 2.74, 2.74, 2.94]}, "next_atom_beyond_those_A": 3.77, "Voronoi_volume_A3": 13.6}, "nearest_atom_to_that_site_now_A": 2.27, "Br_to_that_A": 2.44, "over_the_lowest_form_eV": {"r²SCAN": 0.89}}, {"form": "E", "Br": {"height_A": 1.82, "neighbours_A": {"Ru": [2.41, 2.44, 2.6, 2.6, 2.68]}, "next_atom_beyond_those_A": 3.0, "Voronoi_volume_A3": 17.0, "from_the_nearest_Ru_site_A": 1.01, "Bader_charge_e": -0.33}, "emptiest_Ru_site_before_it_was_emptied": {"height_A": 2.92, "neighbours_A": {"Ru": [2.6, 2.6, 2.63, 2.63, 2.63, 2.65, 2.65, 2.7, 2.7, 2.74, 2.74, 2.94]}, "next_atom_beyond_those_A": 3.77, "Voronoi_volume_A3": 13.6}, "nearest_atom_to_that_site_now_A": 1.65, "Br_to_that_A": 1.65, "over_the_lowest_form_eV": {"r²SCAN": 0.9}}], "lowest_form_over_the_lowest_state_of_Br_here_eV": {"r²SCAN": 0.36, "PBEsol": 0.73, "RPBE": 0.37}, "main_hops": [{"hop": 1, "between_forms": ["C", "one that isn't listed"], "atoms_that_move_A": [["Ru", 2.56]], "Ru_at_the_top": {"height_A": 1.0, "neighbours_A": {"Br": [2.41], "Ru": [2.47, 2.55, 2.6]}, "next_atom_beyond_those_A": 2.86, "Voronoi_volume_A3": 17.2, "Bader_charge_e": 0.07}, "top_over_the_lowest_form_eV": {"r²SCAN": 2.41}}, {"hop": 2, "between_forms": ["C", "one that isn't listed"], "atoms_that_move_A": [["Ru", 2.6], ["Br", 1.65]], "Br_at_the_top": {"height_A": 2.11, "neighbours_A": {"Ru": [2.41, 2.44, 2.49, 2.54, 2.59, 2.63, 2.65, 2.8, 2.97]}, "next_atom_beyond_those_A": 3.09, "Voronoi_volume_A3": 14.0, "Bader_charge_e": -0.36}, "top_over_the_lowest_form_eV": {"r²SCAN": 2.41}}, {"hop": 3, "between_forms": ["C", "B"], "atoms_that_move_A": [["Ru", 2.5], ["Br", 1.66]], "Br_at_the_top": {"height_A": 0.0, "neighbours_A": {"Ru": [2.42, 2.45, 2.46, 2.53, 2.59, 2.67, 2.72, 2.77, 2.8, 2.88]}, "next_atom_beyond_those_A": 3.55, "Voronoi_volume_A3": 13.6, "Bader_charge_e": -0.37}, "top_over_its_two_ends_eV": {"r²SCAN": [2.03, 2.13]}, "top_over_the_lowest_form_eV": {"r²SCAN": 2.42}}, {"hop": 4, "between_forms": ["D", "E"], "atoms_that_move_A": [["Ru", 2.56], ["Br", 1.58]], "Br_at_the_top": {"height_A": 3.11, "neighbours_A": {"Ru": [2.42, 2.45, 2.45, 2.52, 2.56, 2.66, 2.76, 2.78, 2.85, 2.91]}, "next_atom_beyond_those_A": 3.45, "Voronoi_volume_A3": 13.6, "Bader_charge_e": -0.37}, "top_over_its_two_ends_eV": {"r²SCAN": [2.13, 2.12]}, "top_over_the_lowest_form_eV": {"r²SCAN": 3.02}}], "lowest_route_along_[1-210]": {"hops_in_a_repeat": 5, "repeat_A": {"[1-210]": 2.7, "[10-1-1]": 0.0}, "highest_hop": 3, "migration_barrier_eV": {"r²SCAN": 2.42, "PBEsol": 2.28, "RPBE": 2.25}}, "lowest_route_along_[10-1-1]": {"hops_in_a_repeat": 9, "repeat_A": {"[1-210]": 0.0, "[10-1-1]": 6.33}, "highest_hop": 4, "migration_barrier_eV": {"r²SCAN": 3.02, "PBEsol": 2.9, "RPBE": 2.8}}}, {"defect": "Br as an interstitial, or on a site beside an interstitial Ru atom", "searched": {"PET-MAD": {"starts": 132, "forms": 41, "paths": 415}, "r²SCAN": {"forms": 7, "paths": 9, "further_tops_looked_at": 7}}, "forms": [{"form": "A", "Br": {"height_A": 0.97, "neighbours_A": {"Ru": [2.25, 2.25, 2.25, 2.29, 2.56, 2.56]}, "next_atom_beyond_those_A": 3.06, "Voronoi_volume_A3": 12.8, "from_the_nearest_Ru_site_A": 1.66, "Bader_charge_e": -0.28}, "over_the_lowest_form_eV": {"r²SCAN": 0.0}}, {"form": "B", "Br": {"height_A": 1.18, "neighbours_A": {"Ru": [2.16, 2.19, 2.27, 2.27]}, "next_atom_beyond_those_A": 2.8, "Voronoi_volume_A3": 13.0, "from_the_nearest_Ru_site_A": 1.29, "Bader_charge_e": -0.25}, "host_atoms_well_off_their_sites": 1, "over_the_lowest_form_eV": {"r²SCAN": 1.08}}, {"form": "C", "Br": {"height_A": 1.34, "neighbours_A": {"Ru": [2.47, 2.53, 2.6, 2.68, 2.81, 2.86, 2.88, 2.93, 2.96, 3.04, 3.06]}, "next_atom_beyond_those_A": 3.23, "Voronoi_volume_A3": 15.6, "from_the_nearest_Ru_site_A": 0.48, "Bader_charge_e": -0.29}, "Ru_atom_farthest_off_a_site": {"height_A": 0.66, "neighbours_A": {"Ru": [2.25, 2.28, 2.31, 2.47, 2.7, 2.72, 2.82]}, "next_atom_beyond_those_A": 2.84, "Voronoi_volume_A3": 13.2, "from_the_nearest_Ru_site_A": 1.4}, "Br_to_that_A": 3.23, "host_atoms_well_off_their_sites": 2, "over_the_lowest_form_eV": {"r²SCAN": 2.07}}], "lowest_form_over_the_lowest_state_of_Br_here_eV": {"r²SCAN": 2.02, "PBEsol": 2.23, "RPBE": 1.93}, "main_hops": [{"hop": 1, "between_forms": ["A", "A"], "atoms_that_move_A": [["Br", 2.7]], "Br_at_the_top": {"height_A": 1.19, "neighbours_A": {"Ru": [2.16, 2.2, 2.25, 2.41, 2.57]}, "next_atom_beyond_those_A": 2.82, "Voronoi_volume_A3": 12.9, "Bader_charge_e": -0.28}, "top_over_its_two_ends_eV": {"r²SCAN": [1.13, 1.13]}, "top_over_the_lowest_form_eV": {"r²SCAN": 1.13}}, {"hop": 2, "between_forms": ["C", "B"], "atoms_that_move_A": [["Ru", 2.61], ["Ru", 2.23], ["Br", 1.81], ["Ru", 0.86]], "Br_at_the_top": {"height_A": 1.16, "neighbours_A": {"Ru": [2.36, 2.38, 2.39, 2.41]}, "next_atom_beyond_those_A": 2.79, "Voronoi_volume_A3": 14.4, "Bader_charge_e": -0.33}, "top_over_its_two_ends_eV": {"r²SCAN": [1.04, 2.03]}, "top_over_the_lowest_form_eV": {"r²SCAN": 3.11}}], "lowest_route_along_[1-210]": {"hops_in_a_repeat": 1, "repeat_A": {"[1-210]": 2.7, "[10-1-1]": 0.0}, "highest_hop": 1, "migration_barrier_eV": {"r²SCAN": 1.13, "PBEsol": 1.14, "RPBE": 1.03}}, "lowest_route_along_[10-1-1]": {"hops_in_a_repeat": 5, "repeat_A": {"[1-210]": 2.7, "[10-1-1]": 6.33}, "highest_hop": 2, "migration_barrier_eV": {"r²SCAN": 3.11, "PBEsol": 3.42, "RPBE": 2.91}}}], "result": {"in the perfect crystal": {"carried_in_r²SCAN_by": "Br in place of Ru, with one Ru vacancy", "activation_energy_eV": {"r²SCAN": 4.13, "PBEsol": 4.5, "RPBE": 3.91}}, "along [1-210]": {"carried_in_r²SCAN_by": "Br in place of Ru, with one Ru vacancy", "activation_energy_eV": {"r²SCAN": 2.78, "PBEsol": 3.01, "RPBE": 2.62}}, "along [10-1-1]": {"carried_in_r²SCAN_by": "Br in place of Ru, with one Ru vacancy", "activation_energy_eV": {"r²SCAN": 3.38, "PBEsol": 3.62, "RPBE": 3.17}}, "segregation_energy_eV_negative_if_bound": {"r²SCAN": -0.86, "PBEsol": -0.87, "RPBE": -0.73}, "easiest_top_over_the_lowest_state_in_the_perfect_crystal_eV": {"r²SCAN": 1.92, "PBEsol": 2.14, "RPBE": 1.88}, "easiest_direction_less_the_perfect_crystal_eV": {"r²SCAN": -1.35, "PBEsol": -1.49, "RPBE": -1.29}, "agreement": "The methods agree on the sign. In r²SCAN, PBEsol and RPBE the activation energy is lower along the boundary. They span 0.20 eV, or 13% of the largest.", "with_the_segregation_energy_counted": {"about": "That difference plus the segregation energy is the change in the activation energy of the flux of Br, while it's dilute and in equilibrium with the perfect crystal. A strongly bound one soon fills its sites, and then gains less.", "easiest_direction_less_the_perfect_crystal_eV": {"r²SCAN": -2.21, "PBEsol": -2.36, "RPBE": -2.03}, "agreement": "The methods agree on the sign. In r²SCAN, PBEsol and RPBE that flux has a lower activation energy along the boundary. They span 0.33 eV, or 14% of the largest."}, "log10_rates": {"about": "The common logarithm of (kT/h) exp(−E/kT), per second, with that activation energy as E. The prefactor is assumed, and entropies and correlation are left out, so it may be off by a few powers of ten.", "at_100_C": {"easiest direction": {"r²SCAN": -24.7, "PBEsol": -27.8, "RPBE": -22.5, "spread": 5.3}, "perfect crystal": {"r²SCAN": -42.9, "PBEsol": -47.9, "RPBE": -39.9, "spread": 8.0}}, "at_400_C": {"easiest direction": {"r²SCAN": -7.7, "PBEsol": -9.4, "RPBE": -6.5, "spread": 2.9}, "perfect crystal": {"r²SCAN": -17.8, "PBEsol": -20.5, "RPBE": -16.1, "spread": 4.4}}}}, "structures": {"of": "Br in place of Ru, with one Ru vacancy, at the boundary, relaxed in r²SCAN", "cell_A": [[5.4082, 6.3328, 0.0], [-5.4082, 6.3328, 0.0], [0.0, 0.0, 25.3881]], "boundary_at_z_A": 12.69, "symbols": "Ru Ru Ru Ru Ru Ru Ru Ru Ru Ru Ru Ru Ru Ru Ru Ru Ru Ru Ru Ru Ru Ru Ru Ru Ru Ru Ru Ru Ru Ru Ru Ru Ru Ru Ru Ru Ru Ru Ru Ru Ru Ru Ru Ru Ru Ru Ru Ru Ru Ru Ru Ru Ru Ru Ru Ru Ru Ru Ru Ru Ru Ru Ru Ru Ru Ru Ru Ru Ru Ru Ru Ru Ru Ru Ru Ru Ru Ru Ru Ru Ru Ru Ru Ru Ru Ru Ru Ru Ru Ru Ru Ru Ru Ru Ru Ru Ru Ru Ru Ru Ru Ru Ru Ru Ru Ru Ru Ru Ru Ru Ru Ru Ru Ru Ru Ru Ru Ru Ru Ru Ru Ru Ru Ru Ru Ru Br", "lowest_form_A": [[-2.7, 10.18, 0.0], [-2.7, 7.59, 0.0], [-1.35, 12.03, 1.31], [-1.35, 9.3, 1.95], [-1.35, 9.3, 23.44], [-1.35, 12.03, 24.08], [0.0, 3.85, 0.0], [0.0, 1.26, 0.0], [1.35, 5.7, 1.31], [1.35, 2.97, 1.95], [1.35, 2.97, 23.44], [1.35, 5.7, 24.08], [0.0, 10.18, 0.0], [0.0, 7.59, 0.0], [1.35, 12.03, 1.31], [1.35, 9.3, 1.95], [1.35, 9.3, 23.44], [1.35, 12.03, 24.08], [2.7, 10.18, 0.0], [2.7, 7.59, 0.0], [4.06, 12.03, 1.31], [4.06, 9.3, 1.95], [4.06, 9.3, 23.44], [4.06, 12.03, 24.08], [-2.7, 7.3, 2.93], [-2.7, 11.05, 3.45], [-1.35, 9.06, 4.54], [-1.35, 6.48, 5.03], [-2.7, 10.78, 6.09], [-2.7, 8.19, 6.63], [-1.34, 12.52, 7.66], [-1.35, 9.93, 8.17], [-2.7, 7.93, 9.28], [-2.7, 11.7, 9.71], [-1.36, 9.63, 10.75], [-1.36, 6.99, 11.39], [-1.36, 6.99, 14.0], [-1.36, 9.63, 14.64], [-2.7, 11.7, 15.68], [-2.7, 7.93, 16.11], [-1.35, 9.93, 17.22], [-1.34, 12.52, 17.73], [-2.7, 8.19, 18.76], [-2.7, 10.78, 19.3], [-1.35, 6.48, 20.36], [-1.35, 9.06, 20.85], [-2.7, 11.05, 21.94], [-2.7, 7.3, 22.46], [0.0, 0.97, 2.92], [0.0, 4.72, 3.45], [1.35, 2.73, 4.54], [1.35, 0.14, 5.02], [0.0, 4.46, 6.07], [0.0, 1.86, 6.63], [1.34, 6.18, 7.66], [1.35, 3.6, 8.17], [0.01, 1.6, 9.26], [0.01, 5.36, 9.81], [1.36, 3.3, 10.75], [1.36, 0.66, 11.39], [-0.04, 2.49, 12.69], [-0.0, 5.1, 12.69], [1.36, 0.65, 14.0], [1.36, 3.3, 14.64], [0.01, 5.36, 15.58], [0.01, 1.6, 16.13], [1.35, 3.6, 17.22], [1.34, 6.18, 17.73], [0.0, 1.86, 18.76], [0.0, 4.46, 19.31], [1.35, 0.14, 20.36], [1.35, 2.73, 20.85], [0.0, 4.72, 21.94], [0.0, 0.97, 22.47], [0.0, 7.3, 2.92], [0.0, 11.06, 3.45], [1.35, 9.07, 4.53], [1.35, 6.48, 5.02], [0.0, 10.8, 6.07], [0.0, 8.19, 6.63], [1.35, 12.52, 7.67], [1.35, 9.93, 8.16], [-0.0, 7.93, 9.26], [-0.01, 11.7, 9.81], [1.36, 9.7, 10.73], [1.37, 7.02, 11.33], [0.04, 8.82, 12.69], [0.01, 11.43, 12.69], [1.37, 7.02, 14.06], [1.36, 9.7, 14.66], [-0.01, 11.7, 15.58], [-0.0, 7.93, 16.13], [1.35, 9.93, 17.23], [1.35, 12.52, 17.72], [0.0, 8.19, 18.76], [0.0, 10.79, 19.31], [1.35, 6.48, 20.37], [1.35, 9.07, 20.86], [0.0, 11.05, 21.94], [0.0, 7.3, 22.47], [2.7, 7.3, 2.92], [2.7, 11.06, 3.44], [4.06, 9.07, 4.53], [4.06, 6.48, 5.02], [2.7, 10.79, 6.08], [2.7, 8.19, 6.62], [4.06, 12.52, 7.67], [4.06, 9.93, 8.16], [2.71, 7.92, 9.24], [2.71, 11.69, 9.79], [4.05, 9.7, 10.73], [4.05, 7.02, 11.33], [2.7, 8.83, 12.69], [2.71, 11.46, 12.69], [4.05, 7.02, 14.06], [4.05, 9.7, 14.66], [2.71, 11.69, 15.6], [2.71, 7.92, 16.15], [4.06, 9.93, 17.23], [4.06, 12.52, 17.72], [2.71, 8.19, 18.77], [2.7, 10.79, 19.31], [4.06, 6.48, 20.37], [4.06, 9.07, 20.86], [2.7, 11.05, 21.94], [2.7, 7.3, 22.47], [-2.7, 10.57, 12.69]], "top_of_the_easiest_route_A": [[-2.7, 10.18, 0.0], [-2.7, 7.59, 0.0], [-1.35, 12.03, 1.31], [-1.35, 9.3, 1.95], [-1.35, 9.3, 23.44], [-1.35, 12.03, 24.08], [0.0, 3.85, 0.0], [0.0, 1.26, 0.0], [1.35, 5.7, 1.31], [1.35, 2.97, 1.95], [1.35, 2.97, 23.44], [1.35, 5.7, 24.08], [0.0, 10.18, 0.0], [0.0, 7.59, 0.0], [1.35, 12.03, 1.31], [1.35, 9.3, 1.95], [1.35, 9.3, 23.44], [1.35, 12.03, 24.08], [2.7, 10.18, 0.0], [2.7, 7.59, 0.0], [4.06, 12.03, 1.31], [4.06, 9.3, 1.95], [4.06, 9.3, 23.44], [4.06, 12.03, 24.08], [-2.7, 7.3, 2.93], [-2.7, 11.05, 3.46], [-1.35, 9.06, 4.54], [-1.35, 6.47, 5.03], [-2.7, 10.79, 6.1], [-2.7, 8.19, 6.64], [-1.34, 12.49, 7.71], [-1.35, 9.94, 8.22], [-2.69, 7.94, 9.28], [-2.69, 11.68, 9.8], [-1.34, 6.81, 11.38], [-2.72, 11.51, 12.71], [-1.31, 6.95, 14.01], [-1.3, 9.69, 14.58], [-2.73, 11.69, 15.57], [-2.7, 7.94, 16.1], [-1.36, 9.94, 17.19], [-1.36, 12.52, 17.69], [-2.71, 8.2, 18.75], [-2.71, 10.8, 19.29], [-1.36, 6.48, 20.35], [-1.36, 9.07, 20.84], [-2.7, 11.06, 21.94], [-2.71, 7.3, 22.46], [0.0, 0.97, 2.93], [0.0, 4.72, 3.45], [1.36, 2.73, 4.54], [1.35, 0.13, 5.05], [0.01, 4.46, 6.08], [0.0, 1.85, 6.63], [1.36, 6.18, 7.71], [1.37, 3.58, 8.18], [0.0, 1.56, 9.26], [-0.0, 5.36, 9.78], [1.33, 3.35, 10.75], [1.32, 0.6, 11.36], [-0.15, 2.48, 12.69], [0.02, 5.05, 12.72], [1.34, 0.67, 14.04], [1.31, 3.36, 14.63], [-0.01, 5.38, 15.6], [0.0, 1.61, 16.15], [1.35, 3.6, 17.21], [1.35, 6.19, 17.71], [-0.0, 1.86, 18.76], [-0.0, 4.47, 19.31], [1.35, 0.15, 20.35], [1.35, 2.74, 20.85], [-0.0, 4.72, 21.94], [-0.0, 0.97, 22.46], [0.0, 7.3, 2.93], [0.0, 11.05, 3.46], [1.35, 9.06, 4.54], [1.36, 6.47, 5.04], [-0.01, 10.79, 6.1], [0.0, 8.2, 6.63], [1.36, 12.53, 7.71], [1.35, 9.92, 8.15], [-0.01, 7.94, 9.29], [-0.04, 11.63, 9.85], [1.47, 9.71, 10.7], [1.3, 7.06, 11.4], [-0.6, 9.2, 11.7], [-0.0, 11.45, 12.83], [1.34, 7.01, 14.01], [1.28, 9.66, 14.55], [0.01, 11.69, 15.56], [-0.01, 7.94, 16.1], [1.34, 9.94, 17.17], [1.35, 12.52, 17.7], [-0.0, 8.2, 18.75], [-0.0, 10.79, 19.28], [1.35, 6.48, 20.35], [1.35, 9.07, 20.85], [-0.0, 11.06, 21.93], [-0.0, 7.3, 22.46], [2.71, 7.3, 2.93], [2.71, 11.05, 3.45], [4.06, 9.06, 4.54], [4.06, 6.47, 5.04], [2.71, 10.79, 6.08], [2.71, 8.19, 6.63], [4.07, 12.52, 7.66], [4.07, 9.91, 8.16], [2.72, 7.92, 9.25], [2.73, 11.69, 9.77], [4.1, 9.7, 10.72], [4.05, 6.94, 11.4], [2.75, 8.83, 12.69], [2.67, 11.4, 12.74], [4.05, 6.99, 14.02], [4.05, 9.71, 14.66], [2.69, 11.69, 15.57], [2.69, 7.94, 16.13], [4.05, 9.93, 17.23], [4.05, 12.53, 17.71], [2.7, 8.2, 18.76], [2.69, 10.8, 19.3], [4.06, 6.48, 20.35], [4.05, 9.07, 20.85], [2.7, 11.06, 21.94], [2.7, 7.3, 22.46], [-2.8, 8.92, 12.69]]}, "notes_on_the_results": {"doubts": ["For Br as an interstitial, or on a site beside an interstitial Ru atom, at the boundary: its highest hop along [10-1-1] moves 4 atoms at once, by 7.5 Å in all, in a cell only 8.3 Å wide, so its barrier may depend on that width."]}, "run_times": ["search for forms and paths on the learned potential PET-MAD, 23 runs (95 to 129 atoms): 2 to 1,459 s each on 8 vCPUs (AMD EPYC, Intel Xeon).", "search for forms and paths on the learned potential PET-MAD, 2 runs (127 to 129 atoms): 2,453 to 3,186 s each on 16 vCPUs (AMD EPYC, Intel Xeon).", "force constants on the learned potential PET-MAD, from which DFT's optimiser starts, 17 runs (127 to 129 atoms): 34 to 136 s each on 8 vCPUs (AMD EPYC, Intel Xeon).", "r²SCAN relaxations of forms, paths and saddles in the DFT code, 21 runs (127 to 129 atoms): 16 to 152 s each on one H100.", "r²SCAN single point, with a search for lower electronic states, in the DFT code, 15 runs (127 to 129 atoms): 39 to 86 s each on one H100.", "PBEsol stresses of the perfect crystal, for its lattice, in the DFT code (2 atoms): 13 s on 16 vCPUs (AMD EPYC).", "PBEsol single point, with a search for lower electronic states, in the DFT code, 8 runs (127 to 129 atoms): 20 to 37 s each on one H100.", "RPBE stresses of the perfect crystal, for its lattice, in the DFT code (2 atoms): 13 s on 16 vCPUs (AMD EPYC).", "RPBE single point, with a search for lower electronic states, in the DFT code, 8 runs (127 to 129 atoms): 21 to 35 s each on one H100.", "r²SCAN single point, with a search for lower electronic states, in the DFT code (128 atoms): 682 s on 16 vCPUs (AMD EPYC).", "PBEsol single point, with a search for lower electronic states, in the DFT code (128 atoms): 284 s on 16 vCPUs (AMD EPYC).", "RPBE single point, with a search for lower electronic states, in the DFT code (128 atoms): 331 s on 16 vCPUs (AMD EPYC).", "r²SCAN relaxations of forms, paths and saddles in the DFT code, 6 runs (95 to 96 atoms): 349 to 1,233 s each on 8 vCPUs (AMD EPYC 9755).", "r²SCAN single point, with a search for lower electronic states, in the DFT code, 5 runs (95 to 96 atoms): 676 to 1,173 s each on 8 vCPUs (AMD EPYC, AMD EPYC 9755).", "PBEsol single point, with a search for lower electronic states, in the DFT code, 4 runs (95 to 96 atoms): 238 to 555 s each on 8 vCPUs (AMD EPYC, AMD EPYC 9755).", "RPBE single point, with a search for lower electronic states, in the DFT code, 4 runs (95 to 96 atoms): 251 to 584 s each on 8 vCPUs (AMD EPYC, AMD EPYC 9755)."]}